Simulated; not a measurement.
{"subject": "Diffusion of Se along the coincidence interface of Rh(111) with β-Si3N4(0001)", "series": ["Solutes and the host's own atoms diffusing along the coincidence interface of Rh(111) with β-Si3N4(0001), in which the moving element changes", "Diffusion of Se along interfaces of Rh (fcc), in which the liner or cap changes"], "method": "Plane-wave PAW r²SCAN, at a cutoff of 510 eV, with no spin–orbit coupling, zero-point energy, tunnelling or entropy. The periodic cell has 293 sites and one defect, 13.4 Å from its images. Its size is fixed, as are the atoms at its second interface, 10.7 Å away through the Rh and 12.0 Å on the other side. The perfect crystal's cell has 108 sites, and meshes that are about as dense. A learned potential proposed the defect's forms and the hops between them, some of several atoms at once, from 4.4 Å into the Rh, where heights are negative, to 1.0 Å beyond the interface. The guest wasn't tried on the sites of the Si3N4 or inside that, where it may lie lower. An optimiser of ours then relaxed on r²SCAN's forces the forms that might be lowest, and the forms and saddles of the lowest routes, aiming at 0.03 eV/Å, on 2 k-points and with a Gaussian smearing of 0.25 eV. Those runs had no spin. It passed by those of the host's hops that the potential, corrected by the case's DFT results, put about 0.3 eV or more under their route's top. Hops in which atoms pass from site to site in a ring round the cell were left out. Each relaxed hop was traced from end to end, in steps that move no atom by more than about 1 Å, so a short one may have no points but its ends and its top. No frequencies were calculated. Each energy is a single point on 19 k-points, with a search for lower electronic states, extrapolated from a smearing of 0.15 eV. There the program solves a few k-points and interpolates to the rest, and the search's trials take a coarser mesh. The other methods are such single points on r²SCAN's deciding structures, on 19 k-points, scaled to their own volume of Rh: PBEsol (480 eV, lengths × 0.9943) and RPBE (480 eV, lengths × 1.0142). Lengths, charges and moments are r²SCAN's. A route is a chain of hops that carries Se on without end, at least partly along the named direction, and its migration barrier is its highest point over that defect's lowest form. A guest and its vacancy or extra atom travel together, within about half the cell's width, so routes on which they part are left out. Each activation energy counts from the lowest state in its own cell, so where the interface binds the mover it can have a higher one than the crystal and still carry more. An activation energy adds the cost of forming that defect from the lowest state of Se in the same cell, with the host's atoms taken from or given to the perfect crystal.", "known_errors": "In random cases without a gap, a second search, twice as hard and on another potential, changed the easiest direction's value by 0.03 eV on average (2% of the mean value), and by over 0.1 eV in 4 of 32, and the other direction's by 0.02 eV on average (1% of the mean value), and by over 0.1 eV in 3 of 32. In tests, mostly of metals' grain boundaries, a new search in a cell of about twice the area changed the easiest direction's value by 0.15 eV on average (8% of the mean value), and by over 0.1 eV in 7 of 12, and the other direction's by 0.13 eV on average (6% of the mean value), and by over 0.1 eV in 3 of 11. One ordered boundary or interface at 0 K isn't a real one, which is more disordered and has many routes.", "lab_check": "This sort missed its lab check, of activation energies along wires' interfaces. Differences between liners or caps were off by 0.39 eV, or 128% of their measured size. Real liners and caps are often amorphous, and ours are crystals.", "clean_interface": {"method": "r²SCAN", "surface_cells_of_wire_and_partner": [25, 3], "angle_between_their_shortest_lattice_vectors_deg": 30.0, "wire_strain_percent": 0, "partner_principal_strains_percent": [2.0, 2.0], "wire_thickness_A": 10.7, "partner_thickness_A": 12.0, "wire_atoms_in_a_full_layer": 25, "wire_atoms_added_at_the_interface": 0, "wires_outer_layers": [{"atoms": 25, "spacing_from_the_partners_first_layer_A": 1.95}], "pairs_across_the_interface": {"Rh-N": {"shortest_A": 2.08, "within_2.56_A": {"pairs_per_nm2": 11.5, "mean_A": 2.2}}, "Rh-Si": {"shortest_A": 2.26, "within_3.04_A": {"pairs_per_nm2": 19.2, "mean_A": 2.67}}}, "work_of_separation_J_m2": 2.5, "work_of_parting_one_layer_within_the_wire_J_m2": 3.88, "found_by": "learned potentials' searches over translations and the number of the wire's atoms, with the lowest forms relaxed in r²SCAN. The orientation and termination were chosen, and the interface was kept sharp."}, "in_the_perfect_crystal": [{"defect": "Se on a site", "searched": {"PET-MAD": {"starts": 5, "forms": 1}, "r²SCAN": {"forms": 1}}, "forms": [{"form": "A", "Se": {"neighbours_A": {"Rh": [2.7, 2.7, 2.7, 2.71, 2.71, 2.71, 2.72, 2.72, 2.72, 2.72, 2.73, 2.73]}, "next_atom_beyond_those_A": 3.78, "Voronoi_volume_A3": 14.1, "from_the_nearest_Rh_site_A": 0.02, "Bader_charge_e": -0.11}, "over_the_lowest_form_eV": {"r²SCAN": 0.0}}], "lowest_form_over_the_lowest_state_of_Se_here_eV": {"r²SCAN": 0.0, "PBEsol": 0.0, "RPBE": 0.0}}, {"defect": "Se in place of Rh, with one Rh vacancy", "searched": {"PET-MAD": {"starts": 20, "forms": 4, "paths": 8}, "r²SCAN": {"forms": 1, "paths": 2}}, "forms": [{"form": "A", "Se": {"neighbours_A": {"Rh": [2.5, 2.5, 2.5, 2.5, 2.75, 2.76, 2.94, 2.95, 2.95, 2.95, 3.15]}, "next_atom_beyond_those_A": 3.48, "Voronoi_volume_A3": 15.9, "from_the_nearest_Rh_site_A": 0.45, "Bader_charge_e": -0.1}, "emptiest_Rh_site_before_it_was_emptied": {"neighbours_A": {"Rh": [2.69, 2.69, 2.69, 2.69, 2.69, 2.69, 2.69, 2.69, 2.69, 2.69, 2.69, 2.69]}, "next_atom_beyond_those_A": 3.8, "Voronoi_volume_A3": 13.7}, "nearest_atom_to_that_site_now_A": 2.24, "Se_to_that_A": 2.24, "over_the_lowest_form_eV": {"r²SCAN": 0.0}}], "lowest_form_over_the_lowest_state_of_Se_here_eV": {"r²SCAN": 1.18, "PBEsol": 1.47, "RPBE": 1.15}, "main_hops": [{"hop": 1, "between_forms": ["A", "A"], "atoms_that_move_A": [["Se", 1.79]], "Se_at_the_top": {"neighbours_A": {"Rh": [2.37, 2.37, 2.37, 2.37]}, "next_atom_beyond_those_A": 3.01, "Voronoi_volume_A3": 17.0, "Bader_charge_e": -0.03}, "top_over_its_two_ends_eV": {"r²SCAN": [0.27, 0.27]}, "top_over_the_lowest_form_eV": {"r²SCAN": 0.27}}, {"hop": 2, "between_forms": ["A", "A"], "atoms_that_move_A": [["Rh", 2.66]], "Rh_at_the_top": {"neighbours_A": {"Se": [2.34], "Rh": [2.49, 2.49, 2.66, 2.73, 2.74]}, "next_atom_beyond_those_A": 3.24, "Voronoi_volume_A3": 17.4, "Bader_charge_e": 0.07}, "top_over_its_two_ends_eV": {"r²SCAN": [1.44, 1.44]}, "top_over_the_lowest_form_eV": {"r²SCAN": 1.44}}], "lowest_route_in_any_direction": {"hops_in_a_repeat": 4, "repeat_A": 2.69, "highest_hop": 2, "migration_barrier_eV": {"r²SCAN": 1.44, "PBEsol": 1.56, "RPBE": 1.34}}}, {"defect": "Se as an interstitial, or on a site beside an interstitial Rh atom", "not_calculated": "The learned potential put this defect's forms, and any routes that it found, over 1 eV above another's."}], "at_the_interface": [{"defect": "Se on a site", "searched": {"PET-MAD": {"starts": 34, "forms": 19}, "r²SCAN": {"forms": 1}}, "forms": [{"form": "A", "Se": {"height_A": -1.24, "neighbours_A": {"Rh": [2.45, 2.45, 2.45, 2.53, 2.54, 2.54]}, "next_atom_beyond_those_A": 2.9, "Voronoi_volume_A3": 14.8, "from_the_nearest_Rh_site_A": 0.18, "Bader_charge_e": -0.08}, "over_the_lowest_form_eV": {"r²SCAN": 0.0}}], "lowest_form_over_the_lowest_state_of_Se_here_eV": {"r²SCAN": 0.0, "PBEsol": 0.0, "RPBE": 0.0}}, {"defect": "Se in place of Rh, with one Rh vacancy", "searched": {"PET-MAD": {"starts": 292, "forms": 291, "paths": 378}, "r²SCAN": {"forms": 15, "paths": 9, "further_tops_looked_at": 8}}, "forms": [{"form": "A", "Se": {"height_A": -1.17, "neighbours_A": {"Rh": [2.43, 2.55, 2.55, 2.58, 2.6, 2.66, 2.73]}, "next_atom_beyond_those_A": 3.17, "Voronoi_volume_A3": 16.5, "from_the_nearest_Rh_site_A": 0.32, "Bader_charge_e": -0.11}, "emptiest_Rh_site_before_it_was_emptied": {"height_A": -0.85, "neighbours_A": {"N": [2.32, 2.78], "Si": [2.41, 2.8], "Rh": [2.55, 2.63, 2.66, 2.68, 2.71, 2.77, 2.85, 2.88, 2.94]}, "next_atom_beyond_those_A": 3.52, "Voronoi_volume_A3": 13.5}, "nearest_atom_to_that_site_now_A": 2.26, "Se_to_that_A": 2.26, "over_the_lowest_form_eV": {"r²SCAN": 0.0}}, {"form": "B", "Se": {"height_A": -1.3, "neighbours_A": {"Rh": [2.45, 2.52, 2.55, 2.56, 2.58, 2.65, 2.68, 3.0], "N": [2.85]}, "next_atom_beyond_those_A": 3.33, "Voronoi_volume_A3": 16.6, "from_the_nearest_Rh_site_A": 0.47, "Bader_charge_e": -0.1}, "emptiest_Rh_site_before_it_was_emptied": {"height_A": -0.9, "neighbours_A": {"N": [2.47], "Si": [2.49], "Rh": [2.64, 2.64, 2.67, 2.71, 2.71, 2.73, 2.74, 2.78, 2.81]}, "next_atom_beyond_those_A": 3.33, "Voronoi_volume_A3": 15.0}, "nearest_atom_to_that_site_now_A": 2.48, "Se_to_that_A": 2.6, "over_the_lowest_form_eV": {"r²SCAN": 1.27}}, {"form": "C", "Se": {"height_A": -1.29, "neighbours_A": {"Rh": [2.39, 2.46, 2.53, 2.59, 2.62, 2.74, 2.99]}, "next_atom_beyond_those_A": 3.06, "Voronoi_volume_A3": 17.7, "from_the_nearest_Rh_site_A": 0.55, "Bader_charge_e": -0.11}, "emptiest_Rh_site_before_it_was_emptied": {"height_A": -0.85, "neighbours_A": {"N": [2.11]}, "next_atom_beyond_those_A": 2.63, "Voronoi_volume_A3": 14.3}, "nearest_atom_to_that_site_now_A": 2.26, "Se_to_that_A": 2.37, "over_the_lowest_form_eV": {"r²SCAN": 1.28}}, {"form": "D", "Se": {"height_A": -1.28, "neighbours_A": {"Rh": [2.46, 2.48, 2.52, 2.59, 2.63, 2.65, 2.7, 2.76, 2.94], "N": [2.8]}, "next_atom_beyond_those_A": 3.33, "Voronoi_volume_A3": 14.7, "from_the_nearest_Rh_site_A": 0.47, "Bader_charge_e": -0.07}, "emptiest_Rh_site_before_it_was_emptied": {"height_A": -1.06, "neighbours_A": {"N": [2.18], "Si": [2.34]}, "next_atom_beyond_those_A": 2.64, "Voronoi_volume_A3": 13.1}, "nearest_atom_to_that_site_now_A": 2.07, "Se_to_that_A": 4.55, "over_the_lowest_form_eV": {"r²SCAN": 1.6}}, {"form": "E", "Se": {"height_A": -1.28, "neighbours_A": {"Rh": [2.42, 2.48, 2.56, 2.57, 2.58, 2.65, 2.87, 2.96], "N": [2.7]}, "next_atom_beyond_those_A": 3.35, "Voronoi_volume_A3": 15.8, "from_the_nearest_Rh_site_A": 0.43, "Bader_charge_e": -0.06}, "emptiest_Rh_site_before_it_was_emptied": {"height_A": -1.17, "neighbours_A": {"Si": [2.26], "Rh": [2.57, 2.58, 2.63, 2.64, 2.65, 2.67, 2.67, 2.68, 2.88]}, "next_atom_beyond_those_A": 3.03, "Voronoi_volume_A3": 13.5}, "nearest_atom_to_that_site_now_A": 2.05, "Se_to_that_A": 2.56, "over_the_lowest_form_eV": {"r²SCAN": 2.06}}], "lowest_form_over_the_lowest_state_of_Se_here_eV": {"r²SCAN": 0.49, "PBEsol": 0.62, "RPBE": 0.45}, "main_hops": [{"hop": 1, "between_forms": ["C", "B"], "atoms_that_move_A": [["Se", 2.19]], "Se_at_the_top": {"height_A": -1.16, "neighbours_A": {"Rh": [2.32, 2.35, 2.38]}, "next_atom_beyond_those_A": 2.86, "Voronoi_volume_A3": 19.3, "Bader_charge_e": -0.04}, "top_over_its_two_ends_eV": {"r²SCAN": [0.54, 0.55]}, "top_over_the_lowest_form_eV": {"r²SCAN": 1.82}}, {"hop": 2, "between_forms": ["E", "B"], "atoms_that_move_A": [["Rh", 2.74]], "Rh_at_the_top": {"height_A": -0.62, "neighbours_A": {"N": [2.18], "Se": [2.45], "Rh": [2.52, 2.8, 2.89], "Si": [2.57]}, "next_atom_beyond_those_A": 3.02, "Voronoi_volume_A3": 17.6, "Bader_charge_e": 0.08}, "top_over_its_two_ends_eV": {"r²SCAN": [0.33, 1.12]}, "top_over_the_lowest_form_eV": {"r²SCAN": 2.39}}, {"hop": 3, "between_forms": ["E", "D"], "atoms_that_move_A": [["Rh", 2.61]], "Rh_at_the_top": {"height_A": -1.02, "neighbours_A": {"Si": [2.25], "N": [2.3], "Rh": [2.44, 2.48, 2.67, 2.72]}, "next_atom_beyond_those_A": 3.02, "Voronoi_volume_A3": 16.0, "Bader_charge_e": -0.3}, "top_over_its_two_ends_eV": {"r²SCAN": [0.38, 0.83]}, "top_over_the_lowest_form_eV": {"r²SCAN": 2.44}}], "lowest_route_along_[-101]": {"hops_in_a_repeat": 27, "repeat_A": {"[-101]": 13.43, "[1-21]": 0.0}, "highest_hop": 3, "migration_barrier_eV": {"r²SCAN": 2.44, "PBEsol": 2.54, "RPBE": 2.24}}, "lowest_route_along_[1-21]": {"hops_in_a_repeat": 27, "repeat_A": {"[-101]": 6.72, "[1-21]": 11.64}, "highest_hop": 3, "migration_barrier_eV": {"r²SCAN": 2.44, "PBEsol": 2.54, "RPBE": 2.24}}}, {"defect": "Se as an interstitial, or on a site beside an interstitial Rh atom", "searched": {"PET-MAD": {"starts": 276, "forms": 92, "paths": 398}, "r²SCAN": {"forms": 14, "paths": 10, "further_tops_looked_at": 16}}, "forms": [{"form": "A", "Se": {"height_A": -1.24, "neighbours_A": {"Rh": [2.48, 2.49, 2.49, 2.51, 2.52, 2.58, 2.82, 2.88, 2.96]}, "next_atom_beyond_those_A": 3.21, "Voronoi_volume_A3": 14.8, "from_the_nearest_Rh_site_A": 0.19, "Bader_charge_e": -0.09}, "Rh_atom_farthest_off_a_site": {"height_A": 1.0, "neighbours_A": {"N": [2.02, 2.17, 2.19]}, "next_atom_beyond_those_A": 2.43, "Voronoi_volume_A3": 13.9, "from_the_nearest_Rh_site_A": 2.42}, "Se_to_that_A": 4.96, "host_atoms_well_off_their_sites": 2, "over_the_lowest_form_eV": {"r²SCAN": 0.0}}, {"form": "B", "Se": {"height_A": -1.6, "neighbours_A": {"Rh": [2.21, 2.29, 2.38, 2.44, 2.49, 2.55, 2.8]}, "next_atom_beyond_those_A": 2.82, "Voronoi_volume_A3": 12.6, "from_the_nearest_Rh_site_A": 0.78, "Bader_charge_e": -0.02}, "Rh_atom_farthest_off_a_site": {"height_A": 0.33, "neighbours_A": {"N": [2.01, 2.17], "Se": [2.21]}, "next_atom_beyond_those_A": 2.49, "Voronoi_volume_A3": 12.8, "from_the_nearest_Rh_site_A": 1.45}, "Se_to_that_A": 2.21, "host_atoms_well_off_their_sites": 1, "over_the_lowest_form_eV": {"r²SCAN": 1.88}}, {"form": "C", "Se": {"height_A": -1.9, "neighbours_A": {"Rh": [2.24, 2.24, 2.24, 2.29, 2.29, 2.29]}, "next_atom_beyond_those_A": 3.11, "Voronoi_volume_A3": 11.4, "from_the_nearest_Rh_site_A": 1.84, "Bader_charge_e": 0.01}, "over_the_lowest_form_eV": {"r²SCAN": 3.02}}], "lowest_form_over_the_lowest_state_of_Se_here_eV": {"r²SCAN": 0.64, "PBEsol": 0.59, "RPBE": 0.65}, "main_hops": [{"hop": 1, "between_forms": ["B", "C"], "atoms_that_move_A": [["Se", 1.83], ["Rh", 1.43]], "Se_at_the_top": {"height_A": -1.9, "neighbours_A": {"Rh": [2.22, 2.25, 2.25, 2.29, 2.3, 2.33]}, "next_atom_beyond_those_A": 2.91, "Voronoi_volume_A3": 11.5, "Bader_charge_e": 0.0}, "top_over_its_two_ends_eV": {"r²SCAN": [1.19, 0.05]}, "top_over_the_lowest_form_eV": {"r²SCAN": 3.07}}], "lowest_route_along_[-101]": {"hops_in_a_repeat": 14, "repeat_A": {"[-101]": 13.44, "[1-21]": 0.0}, "highest_hop": 1, "migration_barrier_eV": {"r²SCAN": 3.07, "PBEsol": 3.48, "RPBE": 2.57}}, "lowest_route_along_[1-21]": {"hops_in_a_repeat": 14, "repeat_A": {"[-101]": 6.72, "[1-21]": 11.64}, "highest_hop": 1, "migration_barrier_eV": {"r²SCAN": 3.07, "PBEsol": 3.48, "RPBE": 2.57}}}], "result": {"in the perfect crystal": {"carried_in_r²SCAN_by": "Se in place of Rh, with one Rh vacancy", "activation_energy_eV": {"r²SCAN": 2.62, "PBEsol": 3.03, "RPBE": 2.49}}, "along [-101]": {"carried_in_r²SCAN_by": "Se in place of Rh, with one Rh vacancy", "activation_energy_eV": {"r²SCAN": 2.93, "PBEsol": 3.16, "RPBE": 2.69}}, "along [1-21]": {"carried_in_r²SCAN_by": "Se in place of Rh, with one Rh vacancy", "activation_energy_eV": {"r²SCAN": 2.93, "PBEsol": 3.16, "RPBE": 2.69}}, "segregation_energy_eV_negative_if_bound": {"r²SCAN": -1.88, "PBEsol": -1.79, "RPBE": -1.69}, "easiest_top_over_the_lowest_state_in_the_perfect_crystal_eV": {"r²SCAN": 1.05, "PBEsol": 1.37, "RPBE": 1.0}, "easiest_direction_less_the_perfect_crystal_eV": {"r²SCAN": 0.31, "PBEsol": 0.13, "RPBE": 0.2}, "agreement": "The methods agree on the sign. In r²SCAN, PBEsol and RPBE the activation energy is higher along the interface. They span 0.18 eV, or 58% of the largest.", "with_the_segregation_energy_counted": {"about": "That difference plus the segregation energy is the change in the activation energy of the flux of Se, while it's dilute and in equilibrium with the perfect crystal. A strongly bound one soon fills its sites, and then gains less.", "easiest_direction_less_the_perfect_crystal_eV": {"r²SCAN": -1.57, "PBEsol": -1.66, "RPBE": -1.49}, "agreement": "The methods agree on the sign. In r²SCAN, PBEsol and RPBE that flux has a lower activation energy along the interface. They span 0.17 eV, or 10% of the largest."}, "log10_rates": {"about": "The common logarithm of (kT/h) exp(−E/kT), per second, with that activation energy as E. The prefactor is assumed, and entropies and correlation are left out, so it may be off by a few powers of ten.", "at_100_C": {"easiest direction": {"r²SCAN": -26.7, "PBEsol": -29.8, "RPBE": -23.4, "spread": 6.4}, "perfect crystal": {"r²SCAN": -22.5, "PBEsol": -28.0, "RPBE": -20.7, "spread": 7.3}}, "at_400_C": {"easiest direction": {"r²SCAN": -8.8, "PBEsol": -10.5, "RPBE": -7.0, "spread": 3.5}, "perfect crystal": {"r²SCAN": -6.5, "PBEsol": -9.5, "RPBE": -5.5, "spread": 4.0}}}}, "structures": {"of": "Se in place of Rh, with one Rh vacancy, at the interface, relaxed in r²SCAN", "cell_A": [[13.4368, 0.0, 0.0], [-6.7184, 11.6366, 0.0], [0.0, 0.0, 22.7301]], "interface_at_z_A": 11.37, "symbols": "Si Si Si N N N N Si Si Si N N N N Si Si Si N N N N Si Si Si N N N N Si Si Si N N N N Si Si Si N N N N Rh Rh Rh Rh Rh Rh Rh Rh Rh Rh Rh Rh Rh Rh Rh Rh Rh Rh Rh Rh Rh Rh Rh Rh Rh Si Si Si N N N N Si Si Si N N N N Si Si Si N N N N Si Si Si N N N N Si Si Si N N N N Si Si Si N N N N Si Si Si N N N N Si Si Si N N N N Si Si Si N N N N Si Si Si N N N N Si Si Si N N N N Si Si Si N N N N Si Si Si N N N N Si Si Si N N N N Si Si Si N N N N Si Si Si N N N N Si Si Si N N N N Si Si Si N N N N Rh Rh Rh Rh Rh Rh Rh Rh Rh Rh Rh Rh Rh Rh Rh Rh Rh Rh Rh Rh Rh Rh Rh Rh Rh Rh Rh Rh Rh Rh Rh Rh Rh Rh Rh Rh Rh Rh Rh Rh Rh Rh Rh Rh Rh Rh Rh Rh Rh Rh Rh Rh Rh Rh Rh Rh Rh Rh Rh Rh Rh Rh Rh Rh Rh Rh Rh Rh Rh Rh Rh Rh Rh Rh Rh Rh Rh Rh Rh Rh Rh Rh Rh Rh Rh Rh Rh Rh Rh Rh Rh Rh Rh Rh Rh Rh Rh Rh Se", "lowest_form_A": [[5.54, 6.32, 21.01], [5.15, 9.35, 21.0], [2.75, 7.55, 20.96], [4.5, 7.74, 21.07], [11.21, 1.06, 20.9], [6.91, 1.42, 20.9], [2.03, 9.16, 20.9], [-1.2, 10.26, 21.0], [5.16, 1.6, 20.96], [-4.02, 11.43, 21.01], [-2.27, 11.63, 21.07], [4.49, 4.95, 20.89], [0.19, 5.29, 20.89], [2.04, 1.4, 20.89], [-1.2, 2.49, 20.96], [-1.53, 5.52, 21.01], [9.48, 3.67, 21.0], [-2.23, 3.91, 21.07], [-2.25, 8.87, 20.9], [6.88, 9.14, 20.9], [8.8, 5.27, 20.9], [7.87, 1.4, 22.33], [1.57, 10.0, 22.33], [10.71, 0.25, 22.33], [8.96, 0.0, 22.29], [2.17, 6.68, 22.28], [6.59, 6.1, 22.42], [4.6, 10.22, 22.42], [1.18, 5.32, 22.3], [1.52, 2.25, 22.3], [4.01, 4.08, 22.3], [2.24, 3.88, 22.2], [-4.73, 10.64, 22.42], [-0.17, 10.3, 22.42], [4.7, 2.54, 22.28], [7.78, 9.15, 22.37], [8.34, 6.04, 22.37], [-2.68, 8.09, 22.37], [-4.48, 7.76, 22.28], [9.01, 2.75, 22.42], [-0.16, 2.42, 22.28], [-1.86, 6.54, 22.42], [-5.71, 11.63, 1.37], [-0.47, 2.35, 1.54], [-1.8, 4.59, 1.66], [-3.11, 6.84, 1.65], [-4.36, 9.4, 1.65], [3.65, 0.03, 1.66], [2.27, 2.32, 1.72], [0.87, 4.64, 1.72], [-0.51, 6.89, 1.37], [-1.77, 9.26, 1.48], [-0.43, 11.61, 1.4], [4.92, 2.31, 1.54], [3.58, 4.69, 1.72], [2.26, 6.99, 1.54], [0.9, 9.22, 1.62], [8.96, 0.0, 1.68], [7.53, 2.38, 1.62], [6.22, 4.76, 1.37], [4.87, 7.02, 1.66], [3.6, 9.34, 1.4], [11.73, 0.05, 1.62], [10.27, 2.33, 1.4], [8.9, 4.66, 1.48], [7.47, 7.04, 1.65], [6.3, 9.36, 1.48], [5.57, 6.34, 12.32], [5.2, 9.5, 12.31], [2.8, 7.5, 12.36], [4.57, 7.83, 12.38], [11.22, 1.25, 12.39], [6.78, 1.43, 12.38], [2.13, 9.07, 12.38], [-1.21, 10.25, 12.31], [5.12, 1.78, 12.3], [-4.06, 11.5, 12.29], [-2.28, 11.73, 12.24], [4.45, 5.01, 12.3], [0.13, 5.29, 12.27], [1.89, 1.36, 12.35], [-1.21, 2.62, 12.39], [-1.59, 5.6, 12.32], [9.3, 3.73, 12.33], [11.07, 3.99, 12.39], [-2.23, 8.86, 12.31], [6.94, 9.33, 12.24], [8.64, 5.32, 12.29], [7.87, 1.42, 13.67], [1.54, 10.04, 13.66], [10.68, 0.27, 13.68], [8.94, 0.02, 13.6], [2.24, 6.67, 13.78], [6.49, 6.36, 13.78], [4.71, 10.31, 13.75], [1.17, 5.28, 13.69], [1.49, 2.29, 13.71], [3.92, 4.12, 13.71], [2.2, 3.89, 13.63], [-4.45, 10.61, 13.75], [-0.21, 10.23, 13.72], [4.62, 2.53, 13.78], [7.93, 9.24, 13.68], [8.22, 6.21, 13.71], [-2.77, 7.99, 13.71], [-4.51, 7.8, 13.65], [8.87, 2.86, 13.75], [-0.23, 2.58, 13.81], [-2.05, 6.41, 13.77], [5.49, 6.37, 15.2], [5.18, 9.41, 15.17], [2.7, 7.6, 15.18], [4.46, 7.8, 15.15], [11.18, 1.07, 15.17], [6.92, 1.45, 15.16], [1.98, 9.2, 15.15], [-1.21, 10.24, 15.17], [5.18, 1.64, 15.17], [-4.0, 11.48, 15.18], [4.47, 0.03, 15.14], [4.46, 4.95, 15.17], [0.2, 5.34, 15.16], [1.98, 1.44, 15.17], [-1.24, 2.5, 15.21], [-1.55, 5.52, 15.19], [9.41, 3.72, 15.18], [11.16, 3.92, 15.17], [-2.24, 8.82, 15.17], [6.93, 9.23, 15.14], [8.71, 5.33, 15.16], [7.9, 1.44, 16.59], [1.51, 10.05, 16.59], [10.69, 0.21, 16.6], [8.94, 0.02, 16.59], [2.21, 6.75, 16.62], [6.48, 6.35, 16.64], [4.7, 10.25, 16.62], [1.18, 5.32, 16.6], [1.51, 2.29, 16.6], [3.97, 4.09, 16.6], [2.22, 3.9, 16.6], [-4.5, 10.63, 16.62], [-0.24, 10.22, 16.62], [4.7, 2.49, 16.62], [7.91, 9.2, 16.59], [8.23, 6.18, 16.61], [-2.74, 7.98, 16.61], [-4.49, 7.78, 16.6], [8.92, 2.87, 16.62], [-0.24, 2.47, 16.63], [-2.02, 6.37, 16.64], [5.51, 6.35, 18.09], [5.18, 9.38, 18.07], [2.72, 7.58, 18.06], [4.47, 7.77, 18.09], [11.2, 1.04, 18.05], [6.93, 1.45, 18.04], [1.99, 9.19, 18.04], [-1.21, 10.24, 18.07], [5.18, 1.62, 18.06], [-4.0, 11.45, 18.08], [4.47, 0.01, 18.08], [4.49, 4.92, 18.05], [0.21, 5.34, 18.04], [1.99, 1.42, 18.04], [-1.22, 2.48, 18.07], [-1.54, 5.51, 18.08], [9.44, 3.7, 18.07], [-2.25, 3.9, 18.09], [-2.23, 8.81, 18.05], [6.93, 9.21, 18.04], [8.71, 5.31, 18.05], [7.92, 1.43, 19.48], [1.52, 10.04, 19.48], [10.7, 0.19, 19.48], [8.95, 0.01, 19.51], [2.23, 6.74, 19.49], [6.5, 6.33, 19.53], [4.7, 10.22, 19.52], [1.2, 5.31, 19.47], [1.52, 2.27, 19.48], [3.99, 4.07, 19.48], [2.23, 3.89, 19.5], [-4.51, 10.61, 19.53], [-0.23, 10.23, 19.52], [4.7, 2.46, 19.5], [7.9, 9.18, 19.48], [8.25, 6.15, 19.49], [-2.74, 7.97, 19.49], [-4.49, 7.77, 19.51], [8.96, 2.85, 19.52], [-0.23, 2.46, 19.5], [-2.01, 6.37, 19.54], [-4.47, 10.87, 3.78], [0.89, 1.53, 3.77], [-0.46, 3.83, 3.83], [-1.77, 6.18, 3.79], [-3.1, 8.51, 3.75], [-1.77, 10.86, 3.79], [3.63, 1.54, 3.82], [2.25, 3.87, 3.88], [0.89, 6.21, 3.76], [-0.44, 8.51, 3.8], [0.89, 10.84, 3.8], [6.29, 1.52, 3.69], [4.96, 3.87, 3.76], [3.56, 6.24, 3.83], [2.26, 8.55, 3.69], [3.6, 10.85, 3.8], [8.97, 1.55, 3.8], [7.61, 3.86, 3.82], [6.26, 6.19, 3.8], [4.91, 8.54, 3.8], [6.29, 10.86, 3.81], [11.63, 1.54, 3.69], [10.31, 3.84, 3.81], [8.93, 6.17, 3.75], [7.61, 8.56, 3.75], [-3.12, 10.05, 5.95], [2.24, 0.76, 5.94], [0.9, 3.09, 6.03], [-0.42, 5.43, 5.95], [-1.78, 7.74, 5.96], [-0.45, 10.07, 5.98], [4.96, 0.76, 5.97], [3.6, 3.06, 6.02], [2.26, 5.43, 6.02], [0.91, 7.75, 5.97], [2.24, 10.07, 5.96], [7.64, 0.77, 5.95], [6.29, 3.06, 5.99], [4.94, 5.4, 5.94], [3.57, 7.75, 6.0], [4.94, 10.06, 6.0], [10.33, 0.75, 5.95], [8.99, 3.09, 6.0], [7.62, 5.41, 5.97], [6.28, 7.74, 5.96], [-5.81, 10.07, 5.97], [12.99, 0.76, 5.99], [11.67, 3.06, 6.0], [10.3, 5.41, 5.96], [-4.48, 7.73, 5.88], [-1.82, 9.32, 8.17], [3.56, -0.01, 8.08], [2.29, 2.25, 8.21], [0.9, 4.66, 8.17], [-0.42, 6.99, 8.14], [0.86, 9.3, 8.17], [6.31, 0.02, 8.14], [4.98, 2.3, 8.24], [3.63, 4.63, 8.15], [2.24, 6.94, 8.28], [3.57, 9.27, 8.16], [9.0, -0.02, 8.14], [7.7, 2.35, 8.19], [6.3, 4.6, 8.14], [4.94, 6.91, 8.1], [6.28, 9.25, 8.18], [4.98, 11.56, 8.21], [10.38, 2.29, 8.17], [9.01, 4.65, 8.19], [7.66, 6.97, 8.14], [-4.47, 9.23, 8.11], [0.9, -0.02, 8.15], [-0.39, 2.31, 8.3], [-1.73, 4.65, 8.1], [-3.17, 6.99, 8.13], [-0.5, 8.61, 10.42], [-1.83, 11.07, 10.24], [0.76, 6.31, 10.53], [2.13, 8.6, 10.36], [0.9, 10.88, 10.31], [6.5, 1.55, 10.34], [4.92, 3.69, 10.65], [3.4, 5.96, 10.57], [4.79, 8.32, 10.29], [3.62, 10.77, 10.36], [9.09, 1.53, 10.34], [7.71, 3.86, 10.46], [6.32, 6.12, 10.2], [7.59, 8.44, 10.45], [6.33, 10.74, 10.52], [11.7, 1.38, 10.39], [10.56, 3.83, 10.31], [8.99, 6.2, 10.46], [-3.14, 8.55, 10.48], [-4.49, 10.76, 10.17], [1.01, 1.4, 10.49], [-0.14, 3.82, 10.58], [-1.82, 6.28, 10.18], [2.42, 3.64, 10.2]], "top_of_the_easiest_route_A": [[5.54, 6.32, 21.01], [5.15, 9.35, 21.0], [2.75, 7.55, 20.96], [4.5, 7.74, 21.07], [11.21, 1.06, 20.9], [6.91, 1.42, 20.9], [2.03, 9.16, 20.9], [-1.2, 10.26, 21.0], [5.16, 1.6, 20.96], [-4.02, 11.43, 21.01], [-2.27, 11.63, 21.07], [4.49, 4.95, 20.89], [0.19, 5.29, 20.89], [2.04, 1.4, 20.89], [-1.2, 2.49, 20.96], [-1.53, 5.52, 21.01], [9.48, 3.67, 21.0], [-2.23, 3.91, 21.07], [-2.25, 8.87, 20.9], [6.88, 9.14, 20.9], [8.8, 5.27, 20.9], [7.87, 1.4, 22.33], [1.57, 10.0, 22.33], [10.71, 0.25, 22.33], [8.96, 0.0, 22.29], [2.17, 6.68, 22.28], [6.59, 6.1, 22.42], [4.6, 10.22, 22.42], [1.18, 5.32, 22.3], [1.52, 2.25, 22.3], [4.01, 4.08, 22.3], [2.24, 3.88, 22.2], [-4.73, 10.64, 22.42], [-0.17, 10.3, 22.42], [4.7, 2.54, 22.28], [7.78, 9.15, 22.37], [8.34, 6.04, 22.37], [-2.68, 8.09, 22.37], [-4.48, 7.76, 22.28], [9.01, 2.75, 22.42], [-0.16, 2.42, 22.28], [-1.86, 6.54, 22.42], [-5.71, 11.63, 1.37], [-0.47, 2.35, 1.54], [-1.8, 4.59, 1.66], [-3.11, 6.84, 1.65], [-4.36, 9.4, 1.65], [3.65, 0.03, 1.66], [2.27, 2.32, 1.72], [0.87, 4.64, 1.72], [-0.51, 6.89, 1.37], [-1.77, 9.26, 1.48], [-0.43, 11.61, 1.4], [4.92, 2.31, 1.54], [3.58, 4.69, 1.72], [2.26, 6.99, 1.54], [0.9, 9.22, 1.62], [8.96, 0.0, 1.68], [7.53, 2.38, 1.62], [6.22, 4.76, 1.37], [4.87, 7.02, 1.66], [3.6, 9.34, 1.4], [11.73, 0.05, 1.62], [10.27, 2.33, 1.4], [8.9, 4.66, 1.48], [7.47, 7.04, 1.65], [6.3, 9.36, 1.48], [5.56, 6.33, 12.3], [5.27, 9.49, 12.32], [2.84, 7.5, 12.43], [4.59, 7.83, 12.39], [11.16, 1.27, 12.35], [6.77, 1.32, 12.38], [2.09, 9.01, 12.41], [-1.15, 10.05, 12.33], [5.08, 1.52, 12.37], [-4.03, 11.35, 12.32], [-2.25, 11.46, 12.39], [4.42, 5.01, 12.28], [0.05, 5.13, 12.44], [2.07, 1.34, 12.29], [-1.2, 2.63, 12.33], [-1.58, 5.54, 12.42], [9.32, 3.57, 12.19], [11.03, 3.98, 12.2], [-2.18, 8.66, 12.28], [6.97, 9.25, 12.3], [8.57, 5.17, 12.22], [7.88, 1.38, 13.67], [1.56, 9.99, 13.69], [10.68, 0.25, 13.66], [8.95, -0.02, 13.6], [2.24, 6.63, 13.8], [6.49, 6.31, 13.76], [4.73, 10.3, 13.73], [1.16, 5.23, 13.72], [1.53, 2.25, 13.67], [3.94, 4.07, 13.68], [2.22, 3.85, 13.61], [-4.48, 10.54, 13.79], [-0.19, 10.13, 13.76], [4.63, 2.46, 13.76], [7.93, 9.14, 13.71], [8.21, 6.1, 13.67], [-2.77, 7.92, 13.72], [-4.5, 7.7, 13.64], [8.89, 2.81, 13.71], [-0.21, 2.46, 13.75], [-2.07, 6.34, 13.84], [5.5, 6.33, 15.18], [5.18, 9.38, 15.16], [2.71, 7.55, 15.2], [4.46, 7.76, 15.15], [11.18, 1.03, 15.16], [6.93, 1.42, 15.16], [2.01, 9.16, 15.18], [-1.2, 10.2, 15.18], [5.19, 1.61, 15.18], [-3.99, 11.44, 15.2], [4.48, -0.01, 15.16], [4.47, 4.89, 15.15], [0.21, 5.3, 15.2], [1.99, 1.4, 15.15], [-1.21, 2.44, 15.17], [-1.53, 5.46, 15.23], [9.43, 3.67, 15.14], [11.18, 3.86, 15.13], [-2.26, 8.78, 15.17], [6.93, 9.17, 15.16], [8.7, 5.27, 15.13], [7.91, 1.41, 16.59], [1.52, 10.02, 16.6], [10.69, 0.18, 16.59], [8.95, -0.01, 16.59], [2.22, 6.72, 16.64], [6.48, 6.31, 16.62], [4.71, 10.22, 16.62], [1.2, 5.29, 16.62], [1.52, 2.26, 16.59], [3.98, 4.06, 16.6], [2.23, 3.87, 16.59], [-4.5, 10.6, 16.64], [-0.23, 10.19, 16.62], [4.71, 2.46, 16.62], [7.91, 9.16, 16.6], [8.24, 6.13, 16.58], [-2.74, 7.94, 16.61], [-4.49, 7.74, 16.59], [8.94, 2.84, 16.61], [-0.23, 2.43, 16.61], [-2.02, 6.33, 16.65], [5.52, 6.33, 18.08], [5.18, 9.36, 18.07], [2.73, 7.57, 18.07], [4.48, 7.76, 18.08], [11.2, 1.02, 18.04], [6.94, 1.44, 18.04], [2.0, 9.17, 18.05], [-1.21, 10.22, 18.08], [5.18, 1.6, 18.06], [-4.0, 11.44, 18.09], [4.47, -0.01, 18.09], [4.5, 4.9, 18.04], [0.21, 5.32, 18.06], [1.99, 1.4, 18.04], [-1.21, 2.45, 18.06], [-1.54, 5.49, 18.1], [9.45, 3.68, 18.06], [-2.24, 3.88, 18.08], [-2.23, 8.78, 18.05], [6.93, 9.19, 18.05], [8.72, 5.28, 18.04], [7.92, 1.42, 19.48], [1.52, 10.03, 19.48], [10.7, 0.18, 19.48], [8.96, 0.0, 19.51], [2.24, 6.73, 19.5], [6.51, 6.31, 19.53], [4.7, 10.21, 19.52], [1.2, 5.3, 19.48], [1.52, 2.26, 19.47], [3.99, 4.06, 19.48], [2.24, 3.88, 19.5], [-4.5, 10.6, 19.54], [-0.23, 10.22, 19.52], [4.71, 2.46, 19.49], [7.91, 9.17, 19.49], [8.26, 6.14, 19.48], [-2.74, 7.96, 19.5], [-4.48, 7.76, 19.51], [8.96, 2.84, 19.52], [-0.23, 2.45, 19.49], [-2.01, 6.36, 19.54], [-4.47, 10.88, 3.79], [0.89, 1.53, 3.76], [-0.47, 3.84, 3.82], [-1.78, 6.19, 3.8], [-3.11, 8.52, 3.75], [-1.77, 10.87, 3.81], [3.63, 1.56, 3.82], [2.24, 3.88, 3.87], [0.88, 6.23, 3.76], [-0.46, 8.53, 3.82], [0.88, 10.86, 3.8], [6.29, 1.54, 3.69], [4.96, 3.88, 3.76], [3.56, 6.26, 3.82], [2.24, 8.56, 3.7], [3.59, 10.88, 3.81], [8.95, 1.58, 3.8], [7.61, 3.89, 3.81], [6.26, 6.2, 3.8], [4.91, 8.56, 3.78], [6.29, 10.88, 3.8], [11.62, 1.56, 3.68], [10.3, 3.86, 3.81], [8.93, 6.18, 3.76], [7.61, 8.57, 3.75], [-3.13, 10.08, 5.97], [2.23, 0.78, 5.94], [0.88, 3.1, 5.98], [-0.43, 5.44, 5.95], [-1.81, 7.75, 5.98], [-0.46, 10.09, 6.0], [4.96, 0.79, 5.98], [3.6, 3.09, 6.0], [2.26, 5.45, 6.0], [0.89, 7.77, 5.98], [2.22, 10.09, 5.96], [7.63, 0.8, 5.96], [6.29, 3.1, 6.0], [4.92, 5.42, 5.95], [3.56, 7.8, 5.97], [4.94, 10.09, 5.98], [10.31, 0.78, 5.97], [8.98, 3.12, 6.02], [7.61, 5.44, 5.98], [6.27, 7.78, 5.95], [-5.81, 10.1, 5.97], [12.98, 0.78, 5.97], [11.65, 3.07, 5.99], [10.3, 5.44, 5.99], [-4.48, 7.76, 5.9], [-1.82, 9.33, 8.19], [3.57, 0.02, 8.09], [2.24, 2.31, 8.13], [0.92, 4.63, 8.15], [-0.49, 7.0, 8.14], [0.84, 9.35, 8.21], [6.28, 0.07, 8.16], [4.93, 2.36, 8.26], [3.61, 4.65, 8.15], [2.27, 7.02, 8.19], [3.56, 9.34, 8.15], [8.96, 0.04, 8.14], [7.69, 2.39, 8.24], [6.29, 4.64, 8.15], [4.92, 6.97, 8.07], [6.27, 9.28, 8.17], [4.96, 11.61, 8.17], [10.35, 2.34, 8.22], [9.0, 4.68, 8.21], [7.65, 7.01, 8.13], [-4.46, 9.24, 8.14], [0.89, 0.01, 8.13], [-0.41, 2.33, 8.27], [-1.73, 4.61, 8.07], [-3.12, 6.96, 8.28], [-0.49, 8.61, 10.42], [-1.83, 11.03, 10.31], [3.61, 1.68, 10.49], [2.31, 3.79, 10.28], [2.15, 8.73, 10.37], [0.87, 10.97, 10.35], [6.41, 1.68, 10.38], [4.93, 4.0, 10.5], [3.24, 6.12, 10.56], [4.76, 8.42, 10.3], [3.58, 10.9, 10.3], [9.06, 1.71, 10.43], [7.65, 4.0, 10.49], [6.26, 6.24, 10.16], [7.56, 8.55, 10.45], [6.25, 10.81, 10.41], [11.7, 1.44, 10.35], [11.02, 5.33, 10.35], [8.81, 6.34, 10.53], [-3.15, 8.56, 10.45], [-4.5, 10.79, 10.19], [0.98, 1.47, 10.48], [-0.15, 3.94, 10.64], [0.78, 6.33, 10.09]]}, "run_times": ["search for forms and paths on the learned potential PET-MAD, 32 runs (107 to 294 atoms): 2 to 5,410 s each on 8 vCPUs (AMD EPYC, AMD EPYC 9755, Intel Xeon).", "search for forms and paths on the learned potential PET-MAD, 3 runs (292 to 294 atoms): 104 to 12,083 s each on 16 vCPUs (AMD EPYC, AMD EPYC 9755).", "force constants on the learned potential PET-MAD, from which DFT's optimiser starts, 24 runs (292 to 294 atoms): 80 to 752 s each on 8 vCPUs (AMD EPYC, AMD EPYC 9755, Intel Xeon).", "r²SCAN relaxations of forms, paths and saddles in the DFT code, 33 runs (292 to 294 atoms): 13 to 196 s each on one H100.", "r²SCAN single point, with a search for lower electronic states, in the DFT code, 18 runs (107 to 294 atoms): 37 to 168 s each on one H100.", "PBEsol stresses of the perfect crystal, for its lattice, in the DFT code (1 atoms): 6 s on 16 vCPUs (AMD EPYC).", "PBEsol single point, with a search for lower electronic states, in the DFT code, 9 runs (107 to 294 atoms): 23 to 58 s each on one H100.", "RPBE stresses of the perfect crystal, for its lattice, in the DFT code (1 atoms): 5 s on 16 vCPUs (AMD EPYC).", "RPBE single point, with a search for lower electronic states, in the DFT code, 9 runs (107 to 294 atoms): 29 to 71 s each on one H100.", "r²SCAN single point, with a search for lower electronic states, in the DFT code (293 atoms): 112 s on one H200.", "PBEsol single point, with a search for lower electronic states, in the DFT code, 2 runs (108 to 293 atoms): 21 to 47 s each on one H200.", "RPBE single point, with a search for lower electronic states, in the DFT code, 2 runs (108 to 293 atoms): 22 to 56 s each on one H200.", "r²SCAN relaxations of forms, paths and saddles in the DFT code, 4 runs (107 to 108 atoms): 370 to 987 s each on 8 vCPUs (AMD EPYC 9755)."]}